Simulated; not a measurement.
{"formula": "CaAl2SiO6", "space_group": "Cc", "property": "point defect", "of": {"defect": "Al vacancy", "site": ["Al", "4a", 0.0081, 0.4107, 0.5208]}, "method": {"name": "r²SCAN supercell at one k-point, searched from several starting structures in PBEsol, corrected for its size, and set against HSE06's band edges", "program": "VASP 6.6.1, with our DFT code for the band edges and the permittivity, and pydefect 0.10.1 for the correction", "known_error": "This sort of defect wasn't checked systematically, but donors' levels deeper than 0.1 eV were 0.4 eV from measured ones on average, and anion vacancies' 0.6 eV, and localised holes were up to 0.8 eV too deep; formation energies were 0.5 eV off for Schottky and Frenkel pairs, nearly all in halides, and a like calculation of neutral oxygen vacancies was 0.8 eV off."}, "notes": ["At a charge of −1 or above, the vacancy's holes can bond the anions around it in many ways. So further starting structures brought those anions together, or moved one towards the empty site. The most promising new structures, if any, were also relaxed in r²SCAN, and count where it finds them clearly lower. A still lower one isn't ruled out.", "The remaining notes are on the crystal's structure and ground state.", "The gap in r²SCAN is typically 20 to 30% too narrow, by our tests."], "caution": "Some of these results are doubtful; see the notes after them.", "values": {"host_band_gap_eV": 6.64, "stable_charges": null, "transition_levels": [{"charges": "-1/-2", "above_valence_band_eV": null, "below_conduction_band_eV": null}, {"charges": "-2/-3", "above_valence_band_eV": 3.47, "below_conduction_band_eV": 3.17, "kind": "hole localised at the defect"}], "formation_energy_with_fermi_level_at_valence_band_top_eV": {"+1": 4.5, "-1": null, "-2": 9.32, "-3": 12.79}, "formation_energy_with_fermi_level_in_mid_gap_eV": 2.68, "growth_for_these_energies": {"favours_the_defect": "most", "chemical_potentials_from_elements_at_0_K_eV": {"Al": -6.62}, "in_equilibrium_with": ["the phases into which the crystal would decompose, in its place", "O₂ gas at 1000 K and 1 bar", "solid Al₂O₃ from the Materials Project"]}, "opposite_growth": {"chemical_potentials_from_elements_at_0_K_eV": {"Al": -0.91}, "in_equilibrium_with": ["the phases into which the crystal would decompose, in its place", "elemental Si", "solid Al₂O₃ from the Materials Project", "solid Ca₃Al₂Si₃O₁₂ from the Materials Project", "solid Ca₂Al₂SiO₇ from the Materials Project"], "adds_to_formation_energy_eV": 5.71}, "unpaired_electrons": {"-2": 1, "-3": 0}, "capture_of_a_carrier": {"charge_before": -2, "captures": "electron", "zero_phonon_line_eV": 3.17, "relaxation_energy_eV": 1.21, "mean_phonon_energy_meV": 72, "huang_rhys_factor": 16.7, "classical_barrier_to_nonradiative_capture_eV": 0.79, "emission_peak_if_radiative_eV": 1.96, "emission_width_at_300_K_eV": 0.74}}, "structure": {"cell": {"a": 9.631, "b": 8.631, "c": 5.268, "beta": 105.91}, "sites": [["Ca", "4a", 0, 0.1866, 0], ["Al", "4a", 0.0081, 0.4107, 0.5208], ["Al", "4a", 0.2972, 0.402, 0.9695], ["Si", "4a", 0.2223, 0.0963, 0.5418], ["O", "4a", 0.1065, 0.4266, 0.8833], ["O", "4a", 0.1402, 0.2576, 0.4626], ["O", "4a", 0.1626, 0.0111, 0.7714], ["O", "4a", 0.3737, 0.4742, 0.7329], ["O", "4a", 0.3719, 0.2226, 0.0802], ["O", "4a", 0.3973, 0.0898, 0.634]], "relaxed_in": "r²SCAN", "starting_structure": "a calculated one from the Materials Project"}, "ground_state": {"method": "r²SCAN", "program": "our DFT code", "energy_above_hull_meV_per_atom": 56, "magnetic_order": "none"}, "notes_on_the_results": {"notes": ["Charges from +3 to −3 were calculated, in a supercell of 80 atoms whose images lie 9.6 Å apart. There, at one mean-value k-point, away from Γ, VASP relaxed 71 defect structures with PBEsol, and then, with r²SCAN, the best at each charge that the defect held. A relaxation stops, often at its first step in the second functional, once it is predicted to gain under 4 meV more in the first or 8 meV in the second, and that gain is counted. One that runs out of steps may have up to 50 meV left. The size correction (after Kumagai and Oba) uses a static permittivity of 8.5 to 9.5 by axis. Of two sites it is on the one that is lowest at a charge of −3, by 1.99 eV in PBEsol. Its other charges were started only there, and on another site its levels may differ.", "Aligned by the mean electrostatic potential, HSE06's valence-band top lies 0.85 eV below r²SCAN's, and its conduction-band bottom 0.18 eV above r²SCAN's, whose gap is 5.62 eV with the supercell's settings. Unless it is said below, a deep level stays put while those edges move, so its depth changes by that edge's shift.", "At the level (−2/−3) the hole is localised on a single O (one with 1 Al and 2 Ca neighbours). Its energy is taken from the orbital that it empties, in the distorted cell with that orbital filled, since r²SCAN would spread it out, and moves with the valence-band top from r²SCAN to HSE06.", "At a charge of −3, its 6 nearest O (at first 1.83 to 2.06 Å away) move by 0.2 to 0.7 Å outwards. At a charge of +1, one O atom nearby moves 1.8 Å, into the empty site, and then has 2 O at 1.47 to 1.50 Å. At a charge of −2 the defect has the localised hole. 86% of its orbital is on one O. The O's bond to Al, of 1.71 Å, lengthens by 0.06 Å, and its 2 bonds to Ca, of 2.32 to 2.63 Å, lengthen by between 0.11 and 0.35 Å. The O moves 0.22 Å relative to those neighbours.", "These energies put the crystal 56 meV per atom above its competing phases of other formulas, so it is taken as level with them, which narrows the chemical potentials' range or fixes them.", "At a charge of −2 the defect can capture an electron from the conduction-band bottom, which frees 3.17 eV. The atoms then move, by 2.3 amu^½ Å in mass-weighted distance, and give 1.21 eV to phonons, so the emission peaks at 1.96 eV. Of that relaxation, 0.42 eV is the correction for the cell's size, mostly for the ions' polarisation beyond it. The motion and its forces are only those within the cell. By the forces that set off that motion, the phonons' mean energy is 72 meV, and so the Huang–Rhys factor is 17. That makes the band 0.70 eV wide at half its height in the cold, and 0.74 eV at 300 K. The two states' parabolas cross 0.79 eV up, which is the classical barrier to capture without light. Any error in HSE06's gap passes into these energies. Stiff modes rule the phonons' mean energy, so the Huang–Rhys factor is a lower bound. The electron is taken from its band's edge, though by this method it first traps itself in this crystal, by 0.59 eV, which would lower the zero-phonon line by as much. In our tests in GaN, this method's emission peaks were 0.15 to 0.9 eV too low.", "These further numbers aren't settled. States at a charge of +2, 0 and −1 aren't counted, since this method can't put a further, loosely held hole on the same footing as the trapped first one. If they are counted, then by r²SCAN's own states, at +3, +2, +1, 0, −1, −2 and −3, without the trapped one, (+2/+1) lies 1.09 eV above the valence-band top, (+1/0) lies 1.64 eV above the valence-band top, (0/−1) lies 1.86 eV above the valence-band top and (−1/−2) lies 2.05 eV above the valence-band top.", "With the Fermi level at the valence-band top, Si on Al's site and a distant vacancy of Si together cost 4.0 eV less, so there this vacancy may turn into such a pair. By this method a hole also traps itself in the perfect crystal, by 1.09 eV, so no more than the rest of its depth binds it to the defect. Whether a charge more positive than −1 is stable isn't known, since that turns on an energy that this method can't give.", "These numbers aren't settled, and are only for information. The charges that came out stable are +1, −2 and −3. With the Fermi level at the valence-band top, the formation energy came out at 9.07 eV or less at a charge of −1. A bound isn't a run's energy, but that of the next charge with a weakly bound carrier added. Counted from the valence-band top, the runs put the level (+1/−2) at 1.61 eV.", "O₂ is taken as no richer than at 1000 K and 1 bar, and all else is at 0 K. With the Fermi level less than 2.38 eV below the conduction-band bottom its energy is below zero, so it would form until it had pushed the Fermi level back. No growth is in equilibrium with so unstable a crystal. Its own atoms' chemical potentials are on average 0.06 eV higher than those that are used, and one element's may be many times that, which would shift the formation energies, but not the levels.", "The size correction reaches 2.8 eV, so the energy at a charge of −3 is less sure. Only the nearest neighbours are listed, so longer bonds may be left out. HSE06 often makes so wide a gap too narrow, by a few tenths of an eV or, in the widest, by over 2 eV, so levels may lie further from one edge or both than is given, and one just inside the true gap may be missed. The edges' error also passes into the formation energies of charged states, and of those with a shallow or localised carrier.", "The remaining notes are on the crystal's structure and ground state.", "Another structure of this formula, one from the Materials Project in space group C2, lies 36 meV per atom below the crystal."]}, "run_times": {"this_property": ["Our DFT code, r²SCAN single point (20 atoms, 45 k-points): 17 s on 4 vCPUs (Intel Xeon).", "Our DFT code, HSE06 single point with band energies (20 atoms, 30 k-points, bands at 1 k-point): 30 s on 16 vCPUs (AMD EPYC).", "Our DFT code, r²SCAN single point with band energies (20 atoms, 90 k-points, bands at 4 k-points): 17 s on 4 vCPUs (Intel Xeon).", "Our DFT code, r²SCAN DFPT Γ-point phonons, permittivity and Born charges with their ground state (20 atoms, 45 k-points, further k-points of its own for the field's response): 30 s on 16 vCPUs (AMD EPYC).", "pydefect, finite-size charge corrections, 84 runs: 2 to 4 s each on 4 vCPUs, summing to 3.9 min.", "Its runs, timed or not, include those on the perfect crystal, and any on an element, but not those behind its hull of competing phases."]}}